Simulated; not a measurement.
{"formula": "K2Sn2S5", "space_group": "C2/c", "property": "the band gap in LAK, TASK, mTASK or HLE17, semilocal stand-ins for a hybrid", "method": {"name": "a meta-GGA made for gaps, starting from the crystal as relaxed in r²SCAN+rVV10", "program": "VASP 6.6.1", "settings": {"functional": "TASK"}, "run_in": "TASK", "in_general": "Each meta-GGA is self-consistent on the ground state's structure and magnetic order, without spin–orbit coupling. In our tests against measured gaps, mean errors for s–p semiconductors and wide-gap insulators were: TASK +0.1 and −0.5 eV, mTASK +0.4 and +0.5, LAK −0.2 and −2.4, HLE17 −0.3 and −1.7, and r²SCAN −0.6 and −2.5. All were low for oxides with empty d shells, and TASK averaged −0.7 in oxides and fluorides. VASP gives the levels, and our own scripts find the band edges. Any check in GPAW calls Libxc through a wrapper of our own for LAK and HLE17, and makes some of its PAW files afresh."}, "values": {"band_gap_in_TASK_in_eV": 2.29, "excess_of_the_least_direct_gap_over_the_band_gap_in_TASK_in_eV": 0.24}, "structure": {"cell": {"a": 11.04, "b": 7.705, "c": 11.628, "beta": 108.19}, "sites": [["K", "8f", 0.2219, 0.1653, 0.3177], ["Sn", "8f", 0.0934, 0.3419, 0.9416], ["S", "4e", 0, 0.8236, 0.25], ["S", "8f", 0.02, 0.3677, 0.1191], ["S", "8f", 0.1965, 0.0476, 0.0396]], "relaxed_in": "r²SCAN+rVV10", "starting_structure": "a calculated one from the Materials Project"}, "notes_on_the_results": {"notes": ["Band gap in TASK, by VASP, on the structure that r²SCAN+rVV10 gave: 2.29 eV, indirect, from the zone-boundary point k = (1, 0, 0) to Γ. The least direct gap is 2.53 eV, at Γ. Here k is in the reciprocal axes of the conventional cell.", "Band gap in r²SCAN+rVV10 itself, by our DFT code in the ground state: 1.88 eV, indirect, from the zone-boundary point k = (1, 0, 0) to Γ."]}, "run_times": {"this_calculation": ["VASP, TASK ground state and band-edge search (18 atoms, 24 k-points): 12 min on 16 vCPUs (AMD EPYC)."]}}